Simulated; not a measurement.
{"formula": "La3Au8Al3", "space_group": "C2/m", "property": "relaxed structure and formation energy", "method": {"name": "r²SCAN", "program": "our DFT code", "known_error": "On alloys and other crystals with few anions or none in our tests, it missed measured formation enthalpies by 0.05 eV per atom and volumes by 1.5% on average. Its competing phases and elements may have used any of our builds. Put on one zero, their energies agreed within 0.13 meV per atom in nine of ten, but about one magnetic run in fifty ended in another state."}, "notes": ["A learned potential took the relaxation's first steps, and DFT finished it. No distortion of lower symmetry was looked for, except any that an order of spins or orbitals brings, so the crystal may be unstable against one.", "The values with spin–orbit coupling rest on a further run, with no atom moved. All the others leave it out. In our tests on six compounds, our DFT code and VASP differed by 0.01 eV per atom on average in the coupling's effect on the formation energy.", "The hull is built from a list of measured and predicted phases of these elements, in the same method. Most of those were relaxed by a learned potential and then loosely by DFT, which in a few left the potential's cell as it was.", "In our tests the cohesive energies of 22 transition metals missed by 0.4 eV per atom on average, and a compound carries its elements' errors in proportion.", "The states at the Fermi level are averaged over about 0.1 eV.", "A label such as La1 counts that element's sites, in the structure's order.", "The formation energy is relative to double hcp La, fcc Au and fcc Al.", "Our list of phases has no other structure of this formula, so none was compared."], "structure": {"cell": {"a": 16.898, "b": 4.6, "c": 9.135, "beta": 123.27}, "sites": [["La", "2a", 0, 0, 0], ["La", "4i", 0.295, 0, 0.2592], ["Au", "4i", 0.1179, 0, 0.835], ["Au", "4i", 0.1414, 0, 0.4365], ["Au", "4i", 0.3586, 0, 0.9626], ["Au", "4i", 0.4861, 0, 0.6561], ["Al", "2c", 0, 0, 0.5], ["Al", "4i", 0.3273, 0, 0.6578]], "relaxed_in": "r²SCAN", "before_relaxation": {"source": "a calculated one from the Alexandria database", "space_group": "C2/m", "cell": {"a": 16.782, "b": 4.662, "c": 9.139, "beta": 122.59}, "sites": [["La", "2a", 0, 0, 0], ["La", "4i", 0.2936, 0, 0.2637], ["Au", "4i", 0.1214, 0, 0.8342], ["Au", "4i", 0.1429, 0, 0.4354], ["Au", "4i", 0.3567, 0, 0.9649], ["Au", "4i", 0.4879, 0, 0.6585], ["Al", "2c", 0, 0, 0.5], ["Al", "4i", 0.3299, 0, 0.664]]}}, "values": {"formation_energy_eV_per_atom": -0.789, "energy_above_hull_meV_per_atom": 21, "cohesive_energy_eV_per_atom": 4.36, "band_gap_eV": 0.0, "states_at_fermi_level_per_eV_per_atom": 0.48, "unenhanced_sommerfeld_coefficient_mJ_per_K2_per_mol_of_atoms": 1.13, "density_g_per_cm3": 11.6, "volume_Å3_per_atom": 21.2, "magnetic_order": "none", "formation_energy_with_spin_orbit_eV_per_atom": -0.813, "band_gap_with_spin_orbit_eV": 0.0, "states_at_fermi_level_with_spin_orbit_per_eV_per_atom": 0.46, "dimensions_of_bonding": 3, "is_polar": false, "nearest_neighbours_Å": {"Au–Al": 2.53, "La–Au": 3.09}, "neighbours": {"La1": "8 Au (2 at 3.09, 4 at 3.20 and 2 at 3.34 Å) and 4 Al at 3.68 Å", "La2": "10 Au at 3.10 to 3.42 Å and 3 Al (1 at 3.37 and 2 at 3.44 Å)", "Au1": "1 Al at 2.58 Å, 4 Au (2 at 2.84 and 2 at 2.99 Å) and 4 La (1 at 3.09, 2 at 3.10 and 1 at 3.35 Å)", "Au2": "4 Al (2 at 2.61, 1 at 2.64 and 1 at 2.75 Å), 2 Au at 2.94 Å and 3 La (2 at 3.30 and 1 at 3.34 Å)", "Au3": "1 Al at 2.53 Å, 3 Au (2 at 2.84 and 1 at 3.00 Å) and 5 La (2 at 3.20, 2 at 3.22 and 1 at 3.42 Å)", "Au4": "3 Al (1 at 2.69 and 2 at 2.78 Å), 6 Au at 2.94 to 3.13 Å and 2 La at 3.28 and 3.34 Å", "Al1": "8 Au (2 at 2.58, 2 at 2.75 and 4 at 2.78 Å) [distorted cube]", "Al2": "5 Au at 2.53 to 2.69 Å, 5 La (1 at 3.37, 2 at 3.44 and 2 at 3.68 Å) and 2 Al at 3.49 Å"}, "lowest_mixture_of_other_formulas": [{"formula": "La2Au6Al3", "space_group": "R-3c", "share_of_atoms": 0.786, "formation_energy_eV_per_atom": -0.79, "structure_is_by_analogy": true}, {"formula": "LaAu2", "space_group": "Imma", "share_of_atoms": 0.214, "formation_energy_eV_per_atom": -0.883, "structure_is_from": "the Materials Project"}], "energy_above_that_mixture_meV_per_atom": 21}, "notes_on_the_results": {"notes": ["The relaxed crystal is itself among the listed phases, one from Alexandria.", "No lower state came from starting with parallel or opposed spins."]}, "run_times": {"relaxation_and_ground_state": ["The learned potential PET-MAD, first guess at the structure, which DFT may not use (14 atoms): 15 s on 4 vCPUs (Intel Xeon).", "Our DFT code, r²SCAN single point, 2 runs (14 atoms): 20 s (135 k-points, light settings) and 24 s (40 k-points, spin-polarised) on 4 vCPUs (AMD EPYC).", "Our DFT code, r²SCAN single point, 11 runs: from 6 s (14 atoms, 144 k-points, light settings) to 41 s (28 atoms, 72 k-points, spin-polarised, light settings) on 16 vCPUs (AMD EPYC), summing to 3.3 min.", "Our DFT code, r²SCAN relaxation (14 atoms, 135 k-points, 5 steps): 18 s on 16 vCPUs (AMD EPYC).", "Our DFT code, r²SCAN single point with band energies (14 atoms, 144 k-points, bands at 218 k-points): 67 s on 16 vCPUs (Intel Xeon).", "Our DFT code, r²SCAN single point with density of states (14 atoms, 80 k-points, 640-point k-mesh for the density of states): 24 s on 16 vCPUs (AMD EPYC).", "Our DFT code, r²SCAN+SOC single point with density of states (14 atoms, 80 k-points, 640-point k-mesh for the density of states): 80 s on 16 vCPUs (AMD EPYC).", "Together these used 1.8 vCPU-hours."]}}